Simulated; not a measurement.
{"formula": "TeO2", "space_group": "P4_12_12", "property": "point defect", "of": {"defect": "C on O's site"}, "method": {"name": "r²SCAN supercell at one k-point, searched from several starting structures in PBEsol, corrected for its size, and set against HSE06's band edges", "program": "VASP 6.6.1, with our DFT code for the band edges and the permittivity, and pydefect 0.10.1 for the correction", "known_error": "Twenty-four acceptors' levels were 0.26 eV from measured ones on average, and mostly too deep; formation energies were 0.5 eV off for Schottky and Frenkel pairs, nearly all in halides, and a like calculation of neutral oxygen vacancies was 0.8 eV off."}, "notes": ["Charges from +4 to −2 were calculated, in a supercell of 48 atoms whose images lie 9.7 Å apart. There, at one mean-value k-point, away from Γ, VASP relaxed 42 defect structures with PBEsol, and then, with r²SCAN, the best at each charge that the defect held. A relaxation stops, often at its first step in the second functional, once it is predicted to gain under 4 meV more in the first or 8 meV in the second, and that gain is counted. One that runs out of steps may have up to 50 meV left. The size correction (after Kumagai and Oba) uses a static permittivity of 20 to 24 by axis.", "The band edges are HSE06's, by our DFT code, 4.2 eV apart. Aligned by the mean electrostatic potential, HSE06's valence-band top lies 0.50 eV below r²SCAN's, and its conduction-band bottom 0.25 eV above r²SCAN's, whose gap is 3.41 eV with the supercell's settings. These values leave out spin–orbit coupling, which narrows the ground state's gap by 0.09 eV. Unless it is said below, a deep level stays put while those edges move, so its depth changes by that edge's shift.", "The remaining notes are on the crystal's structure and ground state.", "The gap in r²SCAN is typically 20 to 30% too narrow, by our tests."], "caution": "Some of these results are doubtful; see the notes after them.", "values": {"stable_charges": null, "transition_levels": null, "formation_energy_with_fermi_level_at_valence_band_top_eV": null, "formation_energy_with_fermi_level_in_mid_gap_eV": null}, "structure": {"cell": {"a": 4.845, "c": 7.704}, "sites": [["Te", "4a", 0.0299, 0.0299, 0], ["O", "8b", 0.1388, 0.262, 0.184]], "relaxed_in": "r²SCAN", "starting_structure": "a measured one from the Crystallography Open Database"}, "ground_state": {"method": "r²SCAN", "program": "our DFT code", "energy_above_hull_meV_per_atom": 0, "magnetic_order": "none"}, "notes_on_the_results": {"notes": ["The defect's levels aren't settled, since at a charge of +3 the whole cell rearranged. Started from the same rearrangement, the perfect supercell gains nothing that matters in PBEsol, so the rearrangement is the defect's own, and reaches too far for this cell.", "The study goes on without counting those runs of the defect, so none of the numbers below is settled. As the Fermi level rises through the gap, the defect's charge goes from +4 to +2, then −2. (+4/+2) lies 1.69 eV above the valence-band top and 2.47 eV below the conduction-band bottom. It takes more than one electron at once (negative U), and there the charge +3 lies 0.54 eV higher. (+2/−2) isn't settled: at a charge of +1, the search for a trapped electron found only one that has at most a quarter of its orbital on any one atom, and whose depth this method can't give. Such a carrier can still be a small polaron that one atom shares with its neighbours. By r²SCAN or r²SCAN+rVV10, with the self-interaction taken out, most that we examined had over two thirds of their orbital on seven atoms. Whatever that state's energy, the charges +2 and 0 cross 2.39 eV above the valence-band top and 1.76 eV below the conduction-band bottom. The charge of −2 may not be stable at all, since the state at a charge of +1 may lie lower.", "At a charge of −2, it has 3 Te at 2.06 Å, where O had 2 Te at 1.88 to 2.13 Å, and lies 0.4 Å off the site. At a charge of +2, it has 1 O at 1.20 Å and 1 Te at 2.27 Å, where O had 2 Te at 1.88 to 2.13 Å, and lies 0.6 Å off the site, and one O atom has moved 1.6 Å towards the defect's site. At a charge of +4, it has 2 O at 1.27 to 1.31 Å, where O had 2 Te at 1.88 to 2.13 Å, and lies 1.5 Å off the site, and one Te atom has moved 1.1 Å away from the defect's site.", "Formation energy, not settled: 4.71 eV with the Fermi level in mid-gap (−2.83 eV at the valence-band top and 1.66 eV at the conduction-band bottom), under the conditions of growth that favour the defect most, with chemical potentials, counted from the elements at 0 K, of −0.93 eV for C and −1.58 eV for O, in equilibrium with elemental Te and solid CO₂ from the Materials Project. Where the energy is below zero, the defect would form until it had moved the Fermi level.", "At a charge of +3 at least one starting structure didn't settle, or rearranged the whole cell, and is left out.", "These further numbers aren't settled. A state at a charge of +1 isn't counted, since a carrier might trap itself more deeply. Another state at a charge of +3 isn't counted, since the whole cell rearranged. If they are counted, then by r²SCAN's own states, at +4, +3, +2, +1, 0, −1 and −2, (+2/−2) lies 1.80 eV below the conduction-band bottom, the metastable (+2/+1) lies 1.46 eV below the conduction-band bottom and the uncounted state at a charge of +3 misses being stable by 0.09 eV. At a charge of +1 the search for a trapped electron found one that is bound by 1.70 eV, but only 22% of it lies on its leading atom. The distortion that traps the electron costs 0.75 eV, so that its light would peak at 1.72 eV.", "No charge more positive than +4 was calculated, though it may reach one, so a level may be missing, and the formation energy too high. Only the nearest neighbours are listed, so longer bonds may be left out.", "Another form of this crystal is 1 meV per atom lower, so this one may be unstable to a distortion that this supercell can't hold."]}, "run_times": {"this_property": ["Our DFT code, r²SCAN single point (12 atoms, 75 k-points): 4 s on 4 vCPUs (AMD EPYC).", "Our DFT code, HSE06 single point with band energies (12 atoms, 32 k-points, bands at 2 k-points): 31 s on 16 vCPUs (Intel Xeon).", "Our DFT code, r²SCAN single point with band energies (12 atoms, 108 k-points, bands at 4 k-points): 9 s on 4 vCPUs (Intel Xeon).", "Our DFT code, r²SCAN DFPT Γ-point phonons, permittivity and Born charges with their ground state (12 atoms, 75 k-points, 75-point k-mesh for the density and further k-points of its own for the field's response): 18 s on 16 vCPUs (AMD EPYC).", "pydefect, finite-size charge corrections, 45 runs: 2 to 4 s each on 4 vCPUs, summing to 1.7 min.", "Its runs, timed or not, include those on the perfect crystal, and any on an element, but not those behind its hull of competing phases."]}}